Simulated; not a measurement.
{"material": "amorphous Hf₇₁Si₂₉ oxynitride with 43% N", "nominal_atomic_percent": {"Hf": 26.83, "N": 26.75, "O": 35.46, "Si": 10.96}, "how_its_cells_were_made": "The learned potential PET-MAD-S 1.6 cooled 6 melts of about 100 atoms (starting temperature 4200 to 4500 K) at 92 to 99 K/ps, with its pressure corrected to DFT's, to 45% of their starting temperature, and then to 300 K in a few ps. VASP, in r²SCAN+rVV10 without spin, then relaxed each glass's atoms and volume at 0 K. Springs kept the hot anions from pairing. So fast a quench leaves more disorder than a real glass has, and the composition may really crystallise or unmix.", "cell": "Number 5 of 6. One cell's values scatter about the glass's.", "atoms_in_the_cell": {"Hf": 28, "N": 28, "O": 36, "Si": 11}, "structure": {"method": "A learned potential's quench, last relaxed in r²SCAN+rVV10 by our DFT code.", "cubic_cell_side_angstrom": 11.002, "positions_angstrom": {"Hf": [[5.45, 2.32, 9.95], [8.8, 1.13, 8.77], [1.22, 9.86, 2.55], [4.69, 8.09, 6.44], [1.21, 2.65, 7.61], [4.54, 2.63, 6.75], [7.91, 9.97, 5.7], [3.58, 10.81, 8.97], [6.62, 9.29, 2.4], [2.11, 2.32, 0.22], [3.08, 5.3, 5.66], [3.82, 5.21, 8.85], [3.78, 10.82, 1.22], [2.32, 1.77, 3.59], [5.23, 0.41, 4.51], [7.38, 3.9, 1.52], [0.93, 5.12, 10.36], [7.85, 2.98, 6.0], [3.81, 7.75, 2.95], [5.28, 5.94, 0.9], [1.27, 8.13, 5.63], [9.05, 0.84, 3.15], [0.52, 10.44, 8.51], [10.29, 5.7, 5.44], [6.27, 5.59, 4.73], [8.78, 9.44, 10.9], [2.59, 7.86, 10.68], [0.09, 0.35, 5.53]], "N": [[2.72, 9.02, 1.49], [9.83, 10.63, 9.67], [3.78, 1.2, 10.55], [4.41, 6.83, 4.73], [1.04, 4.3, 1.42], [8.11, 4.72, 5.14], [10.98, 1.61, 3.12], [5.38, 9.2, 8.34], [9.7, 10.25, 4.4], [5.08, 0.96, 8.06], [1.26, 6.15, 5.95], [8.37, 10.62, 1.49], [9.81, 5.19, 9.72], [7.69, 0.15, 7.43], [0.98, 2.31, 5.45], [9.25, 1.99, 5.01], [10.44, 8.76, 2.2], [0.9, 6.97, 0.38], [5.8, 9.96, 5.95], [2.0, 0.8, 8.19], [7.32, 1.44, 10.35], [2.89, 3.83, 7.27], [9.25, 7.5, 0.14], [10.28, 7.56, 4.83], [4.7, 6.94, 10.11], [1.87, 0.65, 1.52], [3.47, 5.92, 1.86], [5.66, 7.63, 1.85]], "O": [[5.31, 3.7, 8.52], [0.27, 9.66, 6.7], [10.76, 4.16, 7.24], [8.43, 8.51, 6.97], [1.93, 9.33, 9.44], [2.52, 4.23, 3.9], [1.94, 8.28, 3.79], [10.48, 1.13, 7.5], [2.93, 8.89, 6.53], [7.17, 0.01, 3.94], [5.87, 10.98, 1.26], [7.96, 8.42, 3.72], [6.36, 5.01, 2.75], [1.66, 10.84, 4.32], [6.21, 1.96, 5.56], [3.98, 6.37, 7.28], [10.67, 4.27, 3.89], [7.43, 1.94, 2.09], [6.61, 6.8, 6.48], [3.13, 3.02, 1.88], [3.65, 1.54, 5.32], [7.65, 6.85, 9.01], [4.08, 0.9, 2.95], [7.46, 5.49, 0.22], [0.77, 3.0, 9.7], [5.68, 3.68, 0.42], [9.11, 5.96, 7.23], [2.97, 4.13, 10.38], [8.47, 3.3, 8.01], [2.11, 6.27, 9.24], [6.87, 8.98, 10.6], [4.27, 9.49, 10.57], [10.13, 6.1, 2.27], [5.11, 4.28, 5.61], [9.37, 3.69, 1.63], [4.9, 9.56, 3.41]], "Si": [[9.61, 8.63, 3.73], [8.56, 6.24, 10.27], [7.9, 7.08, 7.42], [2.58, 4.53, 2.26], [6.04, 10.62, 7.56], [10.71, 2.68, 4.41], [7.24, 0.78, 0.91], [10.53, 7.33, 1.25], [10.58, 4.55, 2.21], [9.53, 4.59, 8.18], [5.46, 8.52, 9.9]]}}, "density": {"method": "The volume that VASP's r²SCAN+rVV10 gave after the learned potential's quench.", "known_error": "It was 4% from the measured density (root mean square) in 45 oxide glasses and dense films.", "g_per_cm3": 7.82}, "thermal_conductivity": {"method": "Calculated by the harmonic theory of Allen and Feldman, in r²SCAN+rVV10 without spin, by our plane-wave PAW DFT code. That relaxed the cell's atoms again at its volume, to 0.003 eV/Å, and found its force constants by perturbation theory, at 500 eV and Γ. They were interpolated to 4×4×4 wavevectors, with the long-ranged forces of the Born charges. A mode's diffusivity sums its couplings to the others by the heat flux, and we gave that sum's delta function a Gaussian's standard deviation of 1.2 meV, which is four spacings of the lower half of the modes. The modes have Bose–Einstein statistics, and the structure is frozen at every temperature. Anharmonicity, the long free paths of sound waves, any electrons' heat and a film's interfaces are left out.", "known_error": "It usually reads low, and it failed its check on films. For about 55 bulk oxide glasses at room temperature, it gave a median 0.8 of the measured value, and 0.65 to 1.1 for eight in ten. About a quarter of those were measured as diffusivities, which we multiplied by our own heat capacities. For 19 oxide and nitride films the median was 0.8 too, but that range was 0.5 to 1.6, and it predicted the changes between one laboratory's films no better than assuming none. In–Zn and In–Ga–Zn oxides read 0.45 to 0.75, and no oxide of Hf or Zr could be checked. Other temperatures are nearly unchecked, and the cold values can be much lower still, as Si₃N₄'s was at 100 K.", "at_300_k_w_per_m_k": 0.686, "along_x_y_and_z_at_300_k_w_per_m_k": [0.651, 0.707, 0.699], "by_temperature_w_per_m_k": {"100 K": 0.334, "150 K": 0.457, "200 K": 0.555, "250 K": 0.629, "300 K": 0.686, "400 K": 0.76, "500 K": 0.804, "600 K": 0.831}}, "dielectric_response": {"method": "Perturbation theory in r²SCAN+rVV10 by our DFT code, on a shifted 2×2×2 mesh, with the ions' part from the harmonic modes at Γ. One soft mode can dominate that part in a cell.", "known_error": "These weren't themselves checked against measurements. In 356 oxide cells both constants were a median 2% above those of a method in VASP, whose static constant erred by about 25% against measured oxides. That one was 1.6 to 1.8 times too high for five of nine films with much La or Zr, and only 0.4 to 0.6 of the four highest measured constants, those of Nb₂O₅, SrTa₂O₆, LaLuO₃ and a bismuth borate.", "electronic_dielectric_constant": 4.81, "static_dielectric_constant": 16.9, "mean_born_charges_e": {"Hf": 4.73, "N": -2.95, "O": -2.44, "Si": 3.47}}, "run_times": ["r²SCAN+rVV10 relaxation, perturbation theory with a field and Allen–Feldman sums in our DFT code (103 atoms): 957 s on 16 vCPUs (AMD EPYC)."]}